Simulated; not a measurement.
{"formula": "NdEuCuS3", "space_group": "Pnma", "property": "orbital make-up of the electronic states", "method": {"name": "r²SCAN, with Löwdin's projections of the states", "program": "our DFT code", "known_error": "In our tests on 61 crystals, our DFT code and VASP agreed within 0.05 eV on a centre and 1 point on a share nine times in ten, but another choice of orbitals often changes a share by 10 to 60% of itself, and typically moves a centre by 0.1 eV, or by 0.3 for an early metal's d and 0.7 for a metal's p."}, "notes": ["Our DFT code projects the states on free atoms' orbitals, made orthogonal by Löwdin's method, and our own script averages over energy, so counts and shares are approximate.", "A shell's centre is the mean energy of the middle 80% of its filled states, over all its element's atoms, and its marks are the means around their 10% and 90% points. Its count includes its share of the bonds, so a formally empty shell has one too.", "The shares of the highest filled and the lowest empty state are means over any states that are degenerate with them. Those within 0.3 eV can differ, since a flatter band nearby can outweigh that state.", "The rest of the states lies in shells that aren't named, such as most elements' outer s, or in no orbital, as between the atoms. Most metals' empty p shells aren't projected on, so their neighbours' counts and shares take in part of that weight.", "The d shells of Nd and Eu are wide enough to take in part of the neighbours' states, so their weight in the filled states can be too high.", "These states are calculated without spin–orbit coupling, which would split Eu 4f.", "The remaining notes are on the crystal's structure and ground state.", "Nd is calculated as trivalent, with its 4f electrons held in the core, so their moment and levels are left out. Its PAW file is pslibrary's, regenerated with an added f projector that was set by agreement with VASP.", "r²SCAN can make the volume of a compound of divalent Eu 5% too small.", "r²SCAN puts europium's filled 4f states too high, so the real gap may be much wider than r²SCAN's.", "r²SCAN can choose the wrong magnetic order, or give one to a crystal that really has none."], "caution": "The crystal's structure or ground state is in some doubt; see the notes after the results.", "structure": {"cell": {"a": 11.066, "b": 4.037, "c": 11.425}, "sites": [["Nd", "4c", 0.0136, 0.25, 0.1827], ["Eu", "4c", 0.1825, 0.25, 0.5056], ["Cu", "4c", 0.2571, 0.25, 0.7845], ["S", "4c", 0.1173, 0.25, 0.9413], ["S", "4c", 0.2787, 0.25, 0.1925], ["S", "4c", 0.4497, 0.25, 0.8615]], "relaxed_in": "r²SCAN", "starting_structure": "a calculated one from the Materials Project"}, "values": {"filled_shells": {"Nd 5d": {"electrons_per_atom": 1.9, "centre_eV": null, "lower_mark_eV": null, "upper_mark_eV": -1.9}, "Eu 5d": {"electrons_per_atom": 1.5, "centre_eV": null, "lower_mark_eV": null, "upper_mark_eV": -1.9}, "Eu 4f": {"electrons_per_atom": 6.9, "centre_eV": -0.09, "lower_mark_eV": -0.2, "upper_mark_eV": 0.0}, "Cu 3d": {"electrons_per_atom": 9.7, "centre_eV": -3.12, "lower_mark_eV": -4.8, "upper_mark_eV": -1.8}, "S 3p": {"electrons_per_atom": 4.7, "centre_eV": -4.15, "lower_mark_eV": -5.7, "upper_mark_eV": -2.0}}, "shares_within_0.3_eV_of_the_valence_band_top_percent": {"Eu 4f": 96, "Nd 5d": 1, "S 3p": 1, "Eu 5d": 1}, "shares_within_0.3_eV_of_the_conduction_band_bottom_percent": {"Nd 5d": 36, "Eu 4f": 22, "Eu 5d": 21, "S 3p": 11, "Cu 3d": 5, "the rest": 5}, "shares_of_the_highest_filled_state_percent": {"Eu 4f": 93, "S 3p": 4, "Cu 3d": 2}, "shares_of_the_lowest_empty_state_percent": {"Eu 4f": 53, "Nd 5d": 15, "Eu 5d": 12, "S 3p": 10, "Cu 3d": 6, "the rest": 4}}, "ground_state": {"method": "r²SCAN", "program": "our DFT code", "energy_above_hull_meV_per_atom": 0, "magnetic_order_without_the_4f_moments_of_Nd": "antiferromagnetic", "kind_of_order_is_decided_in_this_method": false}, "notes_on_the_results": {"notes": ["Part of Nd 5d lies far down, among the s bands, which pull its lower mark down to −12.1 eV, and can pull its centre too, which comes out at −4.80 eV, so neither is given as a value.", "Part of Eu 5d lies far down, among the s bands, which pull its lower mark down to −13.8 eV, and can pull its centre too, which comes out at −5.60 eV, so neither is given as a value.", "Energies are from the valence-band top, and states are counted down to −12 eV, or −17 for Nd 5d, Eu 5d and S 3p. A shell may have gaps between its marks, so its centre is a mean and needn't be a level. Weight in a distant band can pull a mark far out, and the centre too.", "The remaining notes are on the crystal's structure and ground state.", "Learned potentials relaxed some other structures of this formula and put them higher, and DFT didn't calculate them, so one may still be lower.", "The magnetic order is undecided, since the lowest states are too close to rank with confidence."]}, "run_times": {"this_property": ["Our DFT code, r²SCAN single point with density of states (24 atoms, 63 k-points, 350-point k-mesh for the density of states, spin-polarised): 4.0 min on 16 vCPUs (AMD EPYC)."]}}